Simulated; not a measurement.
{"formula": "Ti6RuSb2", "space_group": "P-62m", "property": "Mössbauer parameters", "of": {"nucleus": "121Sb"}, "method": {"name": "r²SCAN", "program": "dft", "known_error": "In our tests its isomer shifts missed 16 measured ones by 0.5 mm/s on average, and its quadrupole couplings missed 83 measured ones of various elements, three of them Sb's, by 10% in the median."}, "notes": ["The parameters are for atoms at rest. Velocities are for the γ ray of 37.13 keV. The coupling is eQVzz, for the ground level's tabulated quadrupole moment Q of −543 mb (Stone, IAEA, INDC(NDS)-0833, 2021).", "The hyperfine field rests on the calculated magnetic order, leaves out its orbital and dipolar parts, and isn't given as a value. At Sb in Pd₂MnSb it was 15% too large (Phys. Rev. C 13, OSTI 7362589).", "The isomer shift is against InSb, from the density at the nucleus by a straight line that is fitted to the measured shifts of 16 sites. In our tests that line put InSb itself at +0.47 mm/s, and not at zero. How well it ranks similar crystals hasn't been tested.", "Spin–orbit coupling is left out, which can move the gradients at and beside Sb. In our tests it moved some heavy elements' by next to nothing, and Bi's in Bi₂Se₃ by over half.", "The gradients are those of the magnetic state, whose order, uneven filling of the orbitals or slight distortion can give a site a gradient or an asymmetry that the structure's symmetry forbids."], "caution": "The crystal's structure or ground state is in some doubt; see the notes after the results.", "values": {"sites": {"Sb": {"isomer_shift_mm_per_s": 2.07, "quadrupole_coupling_mm_per_s": -2.6, "Vzz_1e21_V_per_m2": 5.93, "asymmetry": 0.01, "Vzz_axis": "along c", "contact_hyperfine_field_T": null}}}, "structure": {"cell": {"a": 7.386, "c": 3.407}, "sites": [["Ti", "3f", 0.3959, 0, 0], ["Ti", "3g", 0.7515, 0, 0.5], ["Ru", "1a", 0, 0, 0], ["Sb", "2d", "1/3", "2/3", 0.5]], "relaxed_in": "r²SCAN", "starting_structure": "a calculated one from the Open Quantum Materials Database"}, "ground_state": {"method": "r²SCAN", "program": "dft", "energy_above_hull_meV_per_atom": 92, "magnetic_order": "antiferromagnetic", "kind_of_order_is_decided_in_this_method": false}, "notes_on_the_results": {"notes": ["At Sb the calculation gives a contact hyperfine field of size 0.1 T.", "By Löwdin's projections, Sb's valence shell holds 1.54 s and 3.89 p electrons, of which the p orbital along the axis of Vzz holds 1.23 electrons, and the two across it 1.33 each on average. These counts move charge from anions to cations, so they compare only between sites with like neighbours, and to about 0.03 electron. In our tests an imbalance of under 0.2 electron followed the gradient poorly. In a few test crystals an s electron was worth about −19 mm/s of shift, and a p electron +1.", "The remaining notes are on the crystal's structure and ground state.", "The magnetic order is undecided, since the lowest states are too close to rank with confidence. DFT often gives a metal weak moments that the real one lacks, so this one's may not be real."]}, "run_times": {"this_property": ["r²SCAN single point with electric field gradients, 2 runs (18 atoms, spin-polarised): 1.9 min (300 k-points) and 2.7 min (640 k-points) on 16 vCPUs.", "r²SCAN single point (18 atoms, 392 k-points, spin-polarised): 3.5 min on 16 vCPUs (Intel Xeon).", "Together these used 2.2 vCPU-hours."]}}